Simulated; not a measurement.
{"formula": "Ba8Ag2Au", "space_group": "C2/m", "property": "orbital make-up of the electronic states", "method": {"name": "r²SCAN, with Löwdin's projections of the states", "program": "our DFT code", "known_error": "In our tests on 61 crystals, our DFT code and VASP agreed within 0.05 eV on a centre and 1 point on a share nine times in ten, but another choice of orbitals often changes a share by 10 to 60% of itself, and typically moves a centre by 0.1 eV, or by 0.3 for an early metal's d and 0.7 for a metal's p."}, "notes": ["Our DFT code projects the states on free atoms' orbitals, made orthogonal by Löwdin's method, and our own script averages over energy, so counts and shares are approximate.", "The values leave out spin–orbit coupling.", "The remaining notes are on the crystal's structure and ground state.", "r²SCAN can give a metal moments that are too large, or that the real one lacks, and can choose the wrong order."], "caution": "Some of these results are doubtful; see the notes after them.", "values": {"filled_shells": null, "shares_at_the_fermi_level_percent": null}, "structure": {"cell": {"a": 14.754, "b": 10.092, "c": 8.113, "beta": 108.33}, "sites": [["Ba", "4i", 0.126, 0, 0.7376], ["Ba", "4i", 0.4219, 0, 0.2343], ["Ba", "8j", 0.1491, 0.2131, 0.2414], ["Ag", "4i", 0.3077, 0, 0.5362], ["Au", "2a", 0, 0, 0]], "relaxed_in": "r²SCAN", "starting_structure": "a calculated one from the Alexandria database"}, "ground_state": {"method": "r²SCAN", "program": "our DFT code", "energy_above_hull_meV_per_atom": 28, "magnetic_order": "ferromagnetic", "kind_of_order_is_decided_in_this_method": false}, "notes_on_the_results": {"notes": ["A run for this analysis departs from the ground state's: a moment differs by 0.56 μB. So one of the two isn't converged, or they are in different states. For that reason its figures, which follow, don't count as the crystal's values. Filled states per atom, of the shells that this analysis covers, with their centre, and in brackets their mean energies around the 10% and the 90% mark: Ba 5p, 6.0 electrons at −14.75 eV (−15.00 to −14.54); Ag 4d, 9.9 electrons at −5.04 eV (−5.11 to −4.96); Au 5d, 9.8 electrons at −4.96 eV (−5.09 to −4.89). Energies are from the Fermi level, and states are counted down to −12 eV, or −17 for Ba 5p. A shell may have gaps between its marks, and a little weight in a distant band can pull either one far out.", "A run for this analysis departs from the ground state's: a moment differs by 0.56 μB. So one of the two isn't converged, or they are in different states. For that reason its figures, which follow, don't count as the crystal's values. States at the Fermi level, per eV and per atom of each element: Ba 5d 0.906, Ag 4d 0.019 and Au 5d 0.021. So the states there are 79% Ba 5d and 21% in other orbitals. The d shell of Ba is wide enough to take in part of its neighbours' states, so its share can be too high. All the states, of both spins, per eV and atom: 0.838 at the Fermi level. Below it they average 0.940 over 0.3 eV and 0.763 over 1.5 eV, and above it 1.305 and 1.623. Within 1.5 eV of the Fermi level, and averaged over about 0.1 eV, that density is highest (2.12) at +0.65 eV. It is lowest (0.37) at the lower end of that range.", "The remaining notes are on the crystal's structure and ground state.", "The magnetic order is undecided, since the lowest states are too close to rank with confidence."]}, "run_times": {"this_property": ["Our DFT code, r²SCAN single point with density of states, 4 runs (11 atoms, 576-point k-mesh for the density of states, spin-polarised): from 7.0 min (5×5×5 k-mesh) to 25 min (7×7×7 k-mesh) on 16 vCPUs (Intel Xeon), summing to 59 min.", "Of these, the runs added for the analysis of the shells (methods run: r²SCAN) used 8.6 vCPU-hours.", "Of these, the runs added for the analysis of the Fermi level (methods run: r²SCAN) used 7.0 vCPU-hours.", "A calculation may also rest on runs that weren't added for it."]}}